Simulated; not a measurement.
{"formula": "Na2Sr3PbO6", "space_group": "C2/m", "property": "band gap", "method": {"name": "HSE06, without phonons or spin–orbit coupling, but for the values that name the coupling", "program": "dft", "known_error": "In our tests on 150 semiconductors to which it gave 1 to 4 eV, HSE06 missed the measured gap by 0.3 eV on average, and was up to about 1 eV too narrow in ionic ones."}, "notes": ["The change that spin–orbit coupling makes to the gap is from HSE06 made self-consistent with it.", "Coordinates of k are in the reciprocal axes of the conventional cell."], "structure": {"cell": {"a": 6.147, "b": 10.614, "c": 5.901, "beta": 110.17}, "sites": [["Na", "4g", 0, 0.1657, 0], ["Sr", "2c", 0, 0, 0.5], ["Sr", "4h", 0, 0.3264, 0.5], ["Pb", "2b", 0, 0.5, 0], ["O", "4i", 0.2785, 0, 0.2372], ["O", "8j", 0.2315, 0.3473, 0.2357]], "relaxed_in": "r²SCAN", "starting_structure": "a calculated one from the Alexandria database"}, "values": {"band_gap_eV": 2.88, "gap_type": "indirect", "valence_top_at": "zone-boundary point k = (0, 1, 0.5)", "conduction_bottom_at": "Γ", "least_direct_gap_eV": 2.99, "least_direct_gap_at": "Γ", "band_gap_with_spin_orbit_eV": 2.88, "least_direct_gap_with_spin_orbit_eV": 3.01}, "ground_state": {"method": "r²SCAN", "program": "dft", "energy_above_hull_meV_per_atom": 56, "band_gap_eV": 2.04, "band_gap_with_spin_orbit_eV": 2.06, "magnetic_order": "none"}, "run_times": {"this_property": ["HSE06 single point with band energies, 2 runs (12 atoms): 14 s (3×3×3 k-mesh, bands at 2 k-points) and 20 s (60 k-points, bands at 6 k-points) on 16 vCPUs (Intel Xeon).", "HSE06+SOC single point with band energies (12 atoms, 3×3×3 k-mesh, bands at 2 k-points): 67 s on 16 vCPUs (Intel Xeon).", "Together these used 27 vCPU-minutes."]}}